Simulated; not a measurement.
{"material": "rock-salt MgO, as a (111) film clamped to the lattice of TiN", "wanted": "its permittivity, soft modes and gap, as a capacitor's dielectric", "series": ["rock-salt MgO, as a (hkl) film clamped to the lattice of TiN: the film's plane changes", "rock-salt MgO, as a (111) film clamped to the lattice of an electrode: the electrode changes"], "method": "Plane-wave PAW DFT in VASP 6.6.1 (a patched build, r10), at 0 K and without spin, in a neutral periodic cell, Mg₈O₈. It has a cutoff of 600 eV, mostly the GW potentials, a correction for Pulay stress, and 32 k-points, moved a quarter of a step off Γ. The learned potential PET-MAD searched for distortions from 33 shaken starts, and PBEsol relaxed its lowest minimum. Each functional relaxed the atoms and the lattice itself, and went on downhill wherever a vibration at Γ was unstable, alone or with a strain, whose stiffness was taken from the learned potential. So only distortions with this cell's period were tried. The film is a bulk cell with no surfaces, which can stretch and shear out of its plane. Its strain is counted from the stress-free cell's lattice in the same functional, made cubic at its own volume, and is positive in tension. The electrode gives only its lattice, which is relaxed in that functional without spin. The misfit is between the two crystals' lattices, each averaged to its ideal phase's symmetry. Force constants are by central differences: along all 45 directions in PBEsol, and along the soft and polar ones (3 in r²SCAN+rVV10 and 3 in the LDA) in the others, with PBEsol's between the rest. Optical permittivities and Born charges are by perturbation theory, which VASP doesn't have for meta-GGAs. So each permittivity that is labelled r²SCAN+rVV10 has that functional's structure and forces, but PBEsol's optical part and Born charges on that structure. For fields of 1 MV/cm, the atoms are relaxed at fixed strain under the field's forces on their zero-field Born charges, with the symmetry that the field leaves. Gaps are on a finer mesh through Γ. A hybrid's is for the r²SCAN+rVV10 structure, as PBEsol's gap there plus the hybrid's change from it on a coarse mesh. The dielectric-dependent hybrid is PBE0 with its share of exact exchange set to 1 over PBEsol's mean optical permittivity there.", "definitions": "Permittivities are relative and at fixed strain, for one domain with classical ions at 0 K, and have no part from moving walls, hopping defects or carriers. a, b and c are the conventional axes of the ideal rock-salt structure, as this cell deforms them. Where it shears them, values along a, b and c are along the three perpendicular directions that lie nearest to them. A mean is a third of the trace. A numerical range is for every force constant being 0.1 eV/Å² stiffer or softer, and a permittivity is given as over a value where a direction that carries a dipole is too flat to resolve. The permittivity between two fields is the change in electric displacement over the change in field, each applied to the relaxed cell. An axis's soft mode is the lowest transverse vibration that gives at least a tenth of the ions' permittivity along it, or else the one that gives most. Where several give about a tenth, a slight change in the forces can change which that is. Even with no strain, a film's plane can split equal vibrations, and so their share. A negative frequency is an imaginary one. A polar distortion is one that allows a polarisation which the ions on their ideal sites wouldn't, and may be only a dopant's off-centring. Shifts are from the nearest ideal sites, less the anions' mean shift. Their polarisation has no part from the electrons, and includes that of the atoms that move around a dopant or vacancy, which isn't ferroelectricity. Space groups hold within 0.012 Å, and coordinations are Hoppe's effective ones. A cell's framework is the bonds of the cations on Mg's sites, up to 1.3 times each one's mean length. The cell counts as its phase while it keeps most of the ideal framework's bonds, gains few others, and keeps roughly its shape, so it may be tilted, distorted, or rebuilt around a dopant.", "known_errors": ["Against measurements, where the first method is judged by marks that were set beforehand. In these checks alone, a cell with any polar distortion counts as having a 1/ε of 0, since none of the measured crystals is ferroelectric.", "1/ε of rock-salt oxides at room temperature, in r²SCAN+rVV10, PBEsol and the LDA: 4 values are off by a mean 20%, 32% and 29%, or with signs −18%, −32% and −27% (mark 20%). That passes.", "1/ε between undoped oxides or their axes, in r²SCAN+rVV10, PBEsol and the LDA: 20 changes are off by 23%, 24% and 26% of their mean size (mark 50%); the sign is right in 20, 20 and 20 of 20 (mark 80%). That passes. Scored again afterwards, with each polar cell's own permittivity: 20 changes are off by 24%, 26% and 26% of their mean size; the sign is right in 20, 19 and 20 of 20.", "Anatase's soft mode under strain, with no measurement on strained rutile, in r²SCAN+rVV10, PBEsol and the LDA: 3 changes are off by 113%, 121% and 62% of their mean size (mark 50%); the sign is right in 3, 3 and 3 of 3 (mark 100%). That misses.", "The permittivity in a field has no check against measurements for such oxides.", "Undoped oxides' soft modes at room temperature, in r²SCAN+rVV10, PBEsol and the LDA: 11 values are off by a mean 17%, 27% and 15%, or with signs −14%, −27% and −9% (mark 15%). That misses.", "Lattice constants from rutile to RuO₂, IrO₂ and SnO₂, in r²SCAN+rVV10, PBEsol and the LDA: 6 changes are off by 10%, 17% and 16% of their mean size (mark 20%); the sign is right in 6, 6 and 6 of 6 (mark 100%). That passes.", "Undoped oxides' lattice constants at room temperature, in r²SCAN+rVV10, PBEsol and the LDA: 12 values are off by a mean 0.2%, 0.3% and 1.2%, or with signs −0.2%, −0.3% and −1.2% (mark 0.5%). That passes.", "Undoped oxides' optical permittivity, which for the first method is PBEsol's on its structure, in r²SCAN+rVV10, PBEsol and the LDA: 7 values are off by a mean 15%, 16% and 15%, or with signs 15%, 16% and 15% (mark 10%). That misses.", "Undoped oxides' gaps, mostly optical ones, in HSE06, the dielectric-dependent hybrid, r²SCAN+rVV10, PBEsol and the LDA: 18 values are off by a mean 8%, 6%, 29%, 42% and 40%, or with signs −2.6%, 3.0%, −29%, −42% and −40% (mark 10%); 11 changes are off by 38%, 20%, 38%, 48% and 43% of their mean size (mark 50%); the sign is right in 10, 11, 10, 9 and 10 of 11 (mark 80%). That passes.", "Measured films of about Mg₁₃Be₃O₁₆ have a permittivity of 18 (Lee and others), nearly twice MgO's, which this method misses: r²SCAN+rVV10 gives about 9.6, against MgO's 9.5.", "A finer k-mesh moved a soft mode's force constant by up to 0.1 eV/Å² in rutile, anatase and SrTiO₃, which is about 3% of a permittivity of 100, and 30% of one of 1,000. Equivalent axes can differ by as much. Four cases were repeated whole on finer meshes, which moved their gaps by under 1%.", "In the first 63 repeats in Quantum ESPRESSO, with other potentials, PBEsol's 1/ε differed by a median 3%. Soft crystals differed more: KTaO₃'s permittivity was about 330 here and 2,500 there, and BaO's 109 and 75.", "The learned potential slightly favours polar forms. Of the first 135 cells that were searched again from another seed, two ended lower, by 1 and 4 meV per formula unit. "], "static_permittivity_normal_to_the_film": {"r²SCAN+rVV10": 9.84, "PBEsol": 10.0, "LDA": 9.54}, "static_permittivity_along_a_b_c": {"r²SCAN+rVV10": [9.87, 9.87, 9.87], "PBEsol": [10.0, 10.0, 10.0], "LDA": [9.55, 9.55, 9.55]}, "mean_static_permittivity": {"r²SCAN+rVV10": 9.87, "PBEsol": 10.0, "LDA": 9.55}, "optical_permittivity_along_a_b_c": {"PBEsol on the r²SCAN+rVV10 structure": [3.17, 3.17, 3.17], "PBEsol": [3.17, 3.17, 3.17], "LDA": [3.11, 3.11, 3.11]}, "normal to the film": {"static_permittivity's_numerical_range": {"r²SCAN+rVV10": [9.78, 9.9], "PBEsol": [9.97, 10.1], "LDA": [9.49, 9.6]}, "permittivity_between_fields_of_±1_MV_per_cm": {"r²SCAN+rVV10": 9.78, "PBEsol": 10.0, "LDA": 9.5}, "polarisation_gained_in_each_field_uC_per_cm2": {"r²SCAN+rVV10": [0.78, 0.78], "PBEsol": [0.8, 0.8], "LDA": [0.75, 0.75]}, "energy_stored_in_each_field_J_per_cm3": {"r²SCAN+rVV10": [0.39, 0.39], "PBEsol": [0.4, 0.4], "LDA": [0.37, 0.37]}}, "soft_mode_along_a_b_c_per_cm": {"r²SCAN+rVV10": [397, 397, 397], "PBEsol": [394, 394, 394], "LDA": [409, 409, 409]}, "its_share_of_the_ions'_permittivity": {"r²SCAN+rVV10": [0.33, 0.33, 0.33], "PBEsol": [0.67, 0.67, 0.67], "LDA": [0.33, 0.33, 0.33]}, "the_cell's_lowest_and_highest_optical_vibration_per_cm": {"PBEsol": [275, 562]}, "gap_eV": {"r²SCAN+rVV10": 5.54, "PBEsol": 4.67, "LDA": 4.98, "HSE06": 6.45, "dielectric-dependent hybrid": 7.86}, "dielectric-dependent_hybrid's_share_of_exact_exchange": 0.315, "space_group": {"r²SCAN+rVV10": "R-3m", "PBEsol": "Fm-3m", "LDA": "R-3m"}, "a_b_c_A": {"r²SCAN+rVV10": [4.207, 4.207, 4.207], "PBEsol": [4.207, 4.207, 4.207], "LDA": [4.168, 4.168, 4.168]}, "angles_deg": {"r²SCAN+rVV10": [90.5, 90.5, 90.5], "PBEsol": [89.9, 89.9, 89.9], "LDA": [90.2, 90.2, 90.2]}, "volume_per_formula_unit_A3": {"r²SCAN+rVV10": 18.62, "PBEsol": 18.61, "LDA": 18.1}, "mean_polar_shift_of_Mg_along_a_b_c_A": {"r²SCAN+rVV10": [0.0, 0.0, 0.0], "PBEsol": [0.0, 0.0, 0.0], "LDA": [0.0, 0.0, 0.0]}, "as_a_film": {"normal_along_a_b_c": [0.58, 0.58, 0.58], "electrode's_a_A": {"r²SCAN+rVV10": [4.224], "PBEsol": [4.204], "LDA": [4.174]}, "strain_of_a_that_sets_the_plane_percent": {"r²SCAN+rVV10": [0.89], "PBEsol": [-0.16], "LDA": [0.29]}, "mean_stress_in_the_plane_GPa": {"r²SCAN+rVV10": 3.7, "PBEsol": -0.7, "LDA": 1.2}, "energy_over_the_stress-free_cell_meV_per_formula_unit": {"r²SCAN+rVV10": 3.9, "PBEsol": 0.1, "LDA": 0.4}}, "what_explains_them_in_r²SCAN+rVV10": {"by_element": {"Mg": {"mean_bond_A": 2.104, "shortest_bond_A": 2.104, "coordination": 6.0, "largest_shift_A": 0.0, "mean_PBEsol_born_charge_along_a_b_c_e": [1.97, 1.97, 1.97]}, "O": {"largest_shift_A": 0.0, "mean_PBEsol_born_charge_along_a_b_c_e": [-1.97, -1.97, -1.97]}}, "framework's_bonds": {"ideal": 48, "lost": 0, "new": 0}, "valence_edge": {"over_the_mean_potential_at_the_oxygen_cores_eV": 121.38, "elements'_shares": {"O": 0.98}}, "conduction_edge": {"over_the_mean_potential_at_the_oxygen_cores_eV": 126.91, "elements'_shares": {"O": 0.51, "Mg": 0.49}}}, "changes": {"from": "rock-salt MgO, as a (111) film at 0% biaxial strain", "1000 over the static permittivity normal to the film": {"r²SCAN+rVV10": -4.2, "PBEsol": 0.8, "LDA": -1.4, "methods_agree_on_the_sign": "too close to tell"}, "1000 over the mean static permittivity": {"r²SCAN+rVV10": -4.5, "PBEsol": 0.8, "LDA": -1.4, "methods_agree_on_the_sign": "too close to tell"}, "the permittivity between fields of ±1 MV/cm normal to the film": {"r²SCAN+rVV10": 0.29, "PBEsol": -0.1, "LDA": 0.08, "methods_agree_on_the_sign": "too close to tell"}, "the gap, in eV": {"r²SCAN+rVV10": -0.21, "PBEsol": 0.02, "LDA": -0.07, "HSE06": -0.21, "dielectric-dependent hybrid": -0.25, "methods_agree_on_the_sign": "too close to tell"}}, "r²SCAN+rVV10_structure": {"cell_A": [[4.191, 4.191, -0.033], [4.191, -0.033, 4.191], [4.224, 0.0, -4.224]], "fractional_positions": {"Mg": "0.0000 0.0000 0.5000; 0.0000 0.0000 0.0000; 0.0000 0.5000 0.0000; 0.5000 0.0000 0.0000; 0.5000 0.0000 0.5000; 0.0000 0.5000 0.5000; 0.5000 0.5000 0.0000; 0.5000 0.5000 0.5000", "O": "0.0000 0.2500 0.2500; 0.5000 0.2500 0.7500; 0.0000 0.2500 0.7500; 0.5000 0.7500 0.2500; 0.0000 0.7500 0.7500; 0.5000 0.2500 0.2500; 0.0000 0.7500 0.2500; 0.5000 0.7500 0.7500"}}, "notes_on_the_results": {"doubts": ["The functionals end in different space groups, which adds to their differences."]}, "run_times": ["a search with the learned potential PET-MAD, 3 runs (8 to 16 atoms): 23 to 35 s each on 16 vCPUs (AMD EPYC).", "PBEsol relaxation in VASP, 5 runs (8 to 16 atoms): 27 to 242 s each on 16 vCPUs (AMD EPYC, Intel Xeon).", "PBEsol forces on displaced atoms in VASP, 2 runs (16 atoms): 86 to 160 s each on 16 vCPUs (AMD EPYC).", "r²SCAN+rVV10 relaxation in VASP, 3 runs (8 to 16 atoms): 295 to 572 s each on 16 vCPUs (AMD EPYC).", "PBEsol permittivity and Born charges by perturbation theory in VASP, 3 runs (16 atoms): 111 to 198 s each on 16 vCPUs (AMD EPYC, Intel Xeon).", "r²SCAN+rVV10 forces on displaced atoms in VASP, 3 runs (16 atoms): 230 to 383 s each on 16 vCPUs (AMD EPYC).", "r²SCAN+rVV10 relaxation under constant forces in VASP (16 atoms): 281 s on 16 vCPUs (Intel Xeon).", "r²SCAN+rVV10 levels on a fine mesh in VASP (16 atoms): 75 s on 16 vCPUs (Intel Xeon).", "PBEsol relaxation under constant forces in VASP (16 atoms): 55 s on 16 vCPUs (AMD EPYC).", "PBEsol levels on a fine mesh in VASP, 3 runs (16 atoms): 32 to 42 s each on 16 vCPUs (Intel Xeon).", "LDA relaxation in VASP, 3 runs (8 to 16 atoms): 36 to 211 s each on 16 vCPUs (AMD EPYC, Intel Xeon).", "LDA forces on displaced atoms in VASP, 2 runs (16 atoms): 42 to 98 s each on 16 vCPUs (AMD EPYC).", "LDA permittivity and Born charges by perturbation theory in VASP (16 atoms): 172 s on 16 vCPUs (AMD EPYC).", "LDA relaxation under constant forces in VASP (16 atoms): 52 s on 16 vCPUs (AMD EPYC).", "LDA levels on a fine mesh in VASP (16 atoms): 49 s on 16 vCPUs (AMD EPYC).", "HSE06 single point in VASP, 2 runs (16 atoms): 106 to 140 s each on 32 vCPUs (AMD EPYC).", "dielectric-dependent hybrid single point in VASP (16 atoms): 67 s on 32 vCPUs (Intel Xeon)."]}